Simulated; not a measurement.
{"series": "Er on Nb's site in different crystals", "what_changes": "the host, in order of its band gap", "about": "These values are gathered from the members' own records, and the series may have further members that aren't given here. A pair of members is compared in the methods that have both. The methods disagree on it if two put it in opposite orders, each by more than any stated margin, and it's otherwise too close to tell if one is within that margin. Signs are counted likewise. A percentage is null where the mean size is within the margin. Agreement between methods doesn't show that they're right.", "quantities": [{"quantity": "the acceptor level, at which it turns negative, in eV above the valence-band top", "methods_and_checks": ["Each member is one guest atom in a supercell at one k-point, corrected for the cell's size, and usually by a larger cell in r²SCAN, which in narrow gaps has four. With VASP its structures were searched for in PBEsol and relaxed in r²SCAN, with rVV10 where that is named. The hybrids HSE06 and DD-RSH-CAM, in our DFT code, start mainly from those and from each other's, and r²SCAN's levels are set against HSE06's band edges, so the three aren't independent. Spin–orbit coupling is left out. Where an element has several sites, members may be on different ones. A value that isn't settled is left out, and the members' own records have further doubts. On 104 measured levels r²SCAN was 14% of the gap off on average, which passed our mark. It missed on 3d metals on a site and in Ge. On 105 measured levels HSE06 was 13% of the gap off on average, which passed our mark. It missed on 3d metals on a site, on interstitials and in Ge. On 98 measured levels DD-RSH-CAM was 16% of the gap off on average, which passed our mark. It missed on 3d metals on a site, on interstitials, in Ge, on single acceptors, on interstitial hydrogen and on 3d metals. The tests of the method as it's run here weren't blind: the calculation, and our rules for which values count, were refined after results on those cases had been seen, though nothing was fitted to them. In earlier blind tests against measurement, all three passed our mark on hydrogen and missed it on single donors, and r²SCAN passed it on 3d metals and missed it on single acceptors. A level in the gap is never negative, so the tally of signs says nothing here."], "members": [{"member": "Nb2O5 (C2/c)", "note": "It is (0/−2) in each method. Its 4f electrons are held in the core.", "r²SCAN": 1.44, "HSE06": 1.55, "DD-RSH-CAM": 2.16}, {"member": "LiNbO3 (R3c)", "note": "It is (0/−2) in each method. Its 4f electrons are held in the core.", "r²SCAN": 1.4, "HSE06": 1.6, "DD-RSH-CAM": 2.39}], "agreement": {"margin": 0.05, "all methods": {"on_each_member's_sign": {"agree": 2, "disagree": 0}, "on_each_pair's_order": {"agree": 0, "disagree": 0, "too_close_to_tell": 1}}, "HSE06 against r²SCAN": {"on_each_member's_sign": {"agree": 2, "disagree": 0}, "on_each_pair's_order": {"agree": 0, "disagree": 0, "too_close_to_tell": 1}, "mean_difference": 0.155, "mean_absolute_difference_as_percent_of_the_mean_size": 10.9, "mean_absolute_difference_in_changes_between_members_as_percent_of_their_mean_size": null}, "DD-RSH-CAM against r²SCAN": {"on_each_member's_sign": {"agree": 2, "disagree": 0}, "on_each_pair's_order": {"agree": 0, "disagree": 0, "too_close_to_tell": 1}, "mean_difference": 0.855, "mean_absolute_difference_as_percent_of_the_mean_size": 60.2, "mean_absolute_difference_in_changes_between_members_as_percent_of_their_mean_size": null}}}, {"quantity": "formation energy from the elements at 0 K, with the Fermi level in mid-gap, in eV", "methods_and_checks": ["The guest comes from its element at 0 K, and any atom that it replaces returns to its own, so no compound limits their chemical potentials. The Fermi level is in the middle of HSE06's gap, and each method has its own lowest charge there. The elements have r²SCAN's structures and magnetic orders in each method, but for weak moments and moves worth under 0.05 eV, and any change that r²SCAN found in a larger supercell is added in each. Unless it's noted otherwise, the r²SCAN and rev-vdW-DF2 values are VASP's, shifted by our DFT code's difference from it on single points in r²SCAN. The HSE06 value comes from the same code and supercells as its levels, with no dispersion forces. The rev-vdW-DF2 value comes from single points in VASP on r²SCAN's structures and spins, at each charge within 0.5 eV of the lowest in r²SCAN. HSE06's and rev-vdW-DF2's formation energies haven't been checked against measurements."], "members": [{"member": "Nb2O5 (C2/c)", "note": "HSE06's value rests on elemental Nb, and a hybrid is poorly suited to a metal with partly filled d bands. The shift of VASP's values is 0.73 eV upwards. The 4f electrons of Er are held in the core, in the metal too, which may move all these values alike by some tenths of an eV. Its 4f electrons are held in the core.", "r²SCAN": 1.09, "HSE06": 1.07, "rev-vdW-DF2": 1.02}, {"member": "LiNbO3 (R3c)", "note": "HSE06's value rests on elemental Nb, and a hybrid is poorly suited to a metal with partly filled d bands. The shift of VASP's values is 0.90 eV upwards. The 4f electrons of Er are held in the core, in the metal too, which may move all these values alike by some tenths of an eV. Its 4f electrons are held in the core.", "r²SCAN": 1.2, "HSE06": 1.24, "rev-vdW-DF2": 1.17}], "agreement": {"margin": 0.1, "all methods": {"on_each_member's_sign": {"agree": 2, "disagree": 0}, "on_each_pair's_order": {"agree": 1, "disagree": 0}}, "HSE06 against r²SCAN": {"on_each_member's_sign": {"agree": 2, "disagree": 0}, "on_each_pair's_order": {"agree": 1, "disagree": 0}, "mean_difference": 0.01, "mean_absolute_difference_as_percent_of_the_mean_size": 2.6, "mean_absolute_difference_in_changes_between_members_as_percent_of_their_mean_size": 54.5}, "rev-vdW-DF2 against r²SCAN": {"on_each_member's_sign": {"agree": 2, "disagree": 0}, "on_each_pair's_order": {"agree": 1, "disagree": 0}, "mean_difference": -0.05, "mean_absolute_difference_as_percent_of_the_mean_size": 4.4, "mean_absolute_difference_in_changes_between_members_as_percent_of_their_mean_size": 36.4}}}]}